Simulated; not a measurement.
{"series": "Capture at the levels of Zn_Ga–v_N in wurtzite GaN", "what_changes": "the charge", "about": "These values are gathered from the members' own records, and the series may have further members that aren't given here. A pair of members is compared in the methods that have both. The methods disagree on it if two put it in opposite orders, each by more than any stated margin, and it's otherwise too close to tell if one is within that margin. Signs are counted likewise. A percentage is null where the mean size is within the margin. Agreement between methods doesn't show that they're right.", "quantities": [{"quantity": "the level above the valence band, in eV", "methods_and_checks": ["DFT, in supercells of 120 to 224 sites, with the screened hybrid HSE06, r²SCAN with 1/ε∞ of exact exchange (DD-r²SCAN), the middle-range hybrid HISS and plain r²SCAN. Each has its own band edges and its own curves, along the line between the two charges' minima. A small v is a vacancy. HSE06's levels passed their lab check, missing 55 measured ones, mostly in Si, Ge and GaN, by 0.13 eV on average (10% of the gap), while HISS's and r²SCAN's failed it. HSE06's differences within a host missed by 0.14 eV, nearly their own mean size, its only three in oxides were about 0.4 eV too shallow, and no gate oxide or silicon nitride was checked."], "members": [{"member": "(+2/+1)", "note": "+1 is never the stable charge.", "HSE06": 0.98, "DD-r²SCAN": 1.19, "HISS": 1.43, "r²SCAN": 0.38}, {"member": "(+1/0)", "note": "+1 is never the stable charge.", "HSE06": 0.86, "DD-r²SCAN": 1.13, "HISS": 1.33}]}, {"quantity": "the mean of the two charges' relaxation energies, in eV", "methods_and_checks": ["DFT, in supercells of 120 to 224 sites, with the screened hybrid HSE06, r²SCAN with 1/ε∞ of exact exchange (DD-r²SCAN), the middle-range hybrid HISS and plain r²SCAN. Each has its own band edges and its own curves, along the line between the two charges' minima. A small v is a vacancy. These missed their lab check: 20 in HSE06, mostly in GaN, were too large by 0.17 eV on average (53% of their mean), as an offset and not a factor, though changes within a host were good to 28%."], "members": [{"member": "(+2/+1)", "note": "+1 is never the stable charge.", "HSE06": 0.93, "DD-r²SCAN": 0.94, "r²SCAN": 0.84}, {"member": "(+1/0)", "note": "+1 is never the stable charge. r²SCAN's rests on an extended curve.", "HSE06": 0.9, "DD-r²SCAN": 0.93, "HISS": 1.01, "r²SCAN": 0.8}]}, {"quantity": "the classical barrier to capturing an electron, in eV, where the level is in the gap and the curves give one under 2.5", "methods_and_checks": ["DFT, in supercells of 120 to 224 sites, with the screened hybrid HSE06, r²SCAN with 1/ε∞ of exact exchange (DD-r²SCAN), the middle-range hybrid HISS and plain r²SCAN. Each has its own band edges and its own curves, along the line between the two charges' minima. A small v is a vacancy. These missed their lab check: half of 16 in HSE06 were 0.12 to 2.3 eV where the measured activation energy is under 0.09, so a high one doesn't show that the real capture is slow."], "members": [{"member": "(+2/+1)", "note": "+1 is never the stable charge. HSE06's, DD-r²SCAN's and r²SCAN's rest on an extended curve."}, {"member": "(+1/0)", "note": "+1 is never the stable charge."}]}, {"quantity": "the classical barrier to capturing a hole, in eV, where the level is in the gap and the curves give one under 2.5", "methods_and_checks": ["DFT, in supercells of 120 to 224 sites, with the screened hybrid HSE06, r²SCAN with 1/ε∞ of exact exchange (DD-r²SCAN), the middle-range hybrid HISS and plain r²SCAN. Each has its own band edges and its own curves, along the line between the two charges' minima. A small v is a vacancy. These missed their lab check: half of 16 in HSE06 were 0.12 to 2.3 eV where the measured activation energy is under 0.09, so a high one doesn't show that the real capture is slow."], "members": [{"member": "(+2/+1)", "note": "+1 is never the stable charge.", "HSE06": 0.0, "DD-r²SCAN": 0.03, "HISS": 0.07, "r²SCAN": 0.06}, {"member": "(+1/0)", "note": "+1 is never the stable charge. DD-r²SCAN's rests on an extended curve.", "HSE06": 0.0, "DD-r²SCAN": 0.02, "HISS": 0.04, "r²SCAN": 0.07}], "agreement": {"margin": 0.03, "all methods": {"on_each_member's_sign": {"agree": 0, "disagree": 0}, "on_each_pair's_order": {"agree": 0, "disagree": 0}}, "DD-r²SCAN against HSE06": {"on_each_member's_sign": {"agree": 0, "disagree": 0}, "on_each_pair's_order": {"agree": 0, "disagree": 0}, "mean_difference": 0.025, "mean_absolute_difference_as_percent_of_the_mean_size": null, "mean_absolute_difference_in_changes_between_members_as_percent_of_their_mean_size": null}, "HISS against HSE06": {"on_each_member's_sign": {"agree": 0, "disagree": 0}, "on_each_pair's_order": {"agree": 0, "disagree": 0}, "mean_difference": 0.055, "mean_absolute_difference_as_percent_of_the_mean_size": null, "mean_absolute_difference_in_changes_between_members_as_percent_of_their_mean_size": null}, "r²SCAN against HSE06": {"on_each_member's_sign": {"agree": 0, "disagree": 0}, "on_each_pair's_order": {"agree": 0, "disagree": 0}, "mean_difference": 0.065, "mean_absolute_difference_as_percent_of_the_mean_size": null, "mean_absolute_difference_in_changes_between_members_as_percent_of_their_mean_size": null}}}]}